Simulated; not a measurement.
{"formula": "C17H15IO2S", "space_group": "P-1", "property": "effective masses", "method": {"name": "r²SCAN+rVV10 without spin–orbit coupling or phonons, as the bare bands' conductivity masses, averaged over each edge's carriers at 300 K", "program": "The DFT code and BoltzTraP2 26.3.1"}, "notes": ["A carrier's mass is the harmonic mean over directions.", "The distance to the next band is the least at one k-point, among the states within 0.1 eV of the edge.", "A density-of-states mass gives the effective density of states at 300 K, and can lie under the conductivity mass where a band isn't parabolic.", "Spin–orbit coupling on its heavy atoms can change the masses markedly.", "Coordinates of k are in the reciprocal axes of the conventional cell.", "The remaining notes are on the crystal's structure and ground state.", "In a crystal of molecules, the gap in r²SCAN+rVV10 was typically 35 to 45% narrower than by G₀W₀ in our tests."], "caution": "Some of these results are doubtful; see the notes after them.", "structure": {"cell": {"a": 7.377, "b": 9.542, "c": 11.332, "alpha": 75.72, "beta": 82.77, "gamma": 72.08}, "sites": [["C", "2i", -0.0095, 0.4066, 0.3851], ["C", "2i", 0.0048, 0.3112, 0.1925], ["C", "2i", 0.0448, 0.2852, 0.3145], ["C", "2i", 0.0591, 0.1939, 0.1303], ["C", "2i", 0.1394, 0.1373, 0.3666], ["C", "2i", 0.1532, 0.0461, 0.1842], ["C", "2i", 0.193, 0.0179, 0.3067], ["C", "2i", 0.2825, 0.8874, 0.3969], ["C", "2i", 0.2811, 0.9352, 0.5023], ["C", "2i", 0.3037, 0.9442, 0.715], ["C", "2i", 0.3534, 0.8635, 0.6218], ["C", "2i", 0.3754, 0.8791, 0.829], ["C", "2i", 0.4315, 0.3368, 0.0195], ["C", "2i", 0.4357, 0.2895, 0.7192], ["C", "2i", 0.4564, 0.3491, 0.2367], ["C", "2i", 0.4763, 0.7161, 0.6478], ["C", "2i", 0.4951, 0.7313, 0.8559], ["H", "2i", -0.0213, 0.4904, 0.6683], ["H", "2i", 0.0675, 0.575, 0.8543], ["H", "2i", 0.162, 0.566, 0.5882], ["H", "2i", 0.067, 0.37, 0.4687], ["H", "2i", 0.1895, 0.9564, 0.1352], ["H", "2i", 0.2064, 0.0573, 0.6977], ["H", "2i", 0.3356, 0.9439, 0.8995], ["H", "2i", 0.3118, 0.4385, 0.0186], ["H", "2i", 0.3318, 0.2794, 0.6635], ["H", "2i", 0.3592, 0.4626, 0.2197], ["H", "2i", 0.3845, 0.2564, 0.9864], ["H", "2i", 0.3822, 0.3941, 0.7515], ["H", "2i", 0.4559, 0.6333, 0.0452], ["H", "2i", 0.4699, 0.1919, 0.7951], ["H", "2i", 0.477, 0.3475, 0.4232], ["O", "2i", 0.1941, 0.0876, 0.4841], ["O", "2i", 0.209, 0.6931, 0.2959], ["S", "2i", 0.351, 0.701, 0.3759], ["I", "2i", 0.0129, 0.7575, 0.0526]], "relaxed_in": "r²SCAN+rVV10", "starting_structure": "a measured one from the Crystallography Open Database"}, "values": {"electron_mass_mₑ": 7.3, "electron_masses_by_direction_mₑ": {"at 11° from the normal to the ac plane": 4.3, "at 8° from a": 7.7, "at 5° from the normal to the ab plane": 22}, "electron_density_of_states_mass_mₑ": 5.1, "effective_density_of_conduction_states_at_300_K_per_cm3": 2.9e+20, "conduction_bottom_at": "zone-boundary point k = (0, 0.5, 0)", "distance_to_the_next_conduction_band_eV": 0.05, "hole_mass_mₑ": 5.1, "hole_masses_by_direction_mₑ": {"at 7° from the normal to the ab plane": 3.1, "at 3° from a": 4.2, "at 6° from the normal to the ac plane": 34}, "hole_density_of_states_mass_mₑ": 5.4, "effective_density_of_valence_states_at_300_K_per_cm3": 3.2e+20, "valence_top_at": "near k = (0.47, 0.3, 0.58)", "distance_to_the_next_valence_band_eV": 0.01}, "ground_state": {"method": "r²SCAN+rVV10", "program": "dft", "energy_above_hull_meV_per_atom": 198, "magnetic_order": "none"}, "notes_on_the_results": {"notes": ["HSE06 puts the valence top at zone-boundary point k = (0.5, 0.5, 0.5), so the holes' masses may differ from these.", "The remaining notes are on the crystal's structure and ground state.", "Its volume ends 5% smaller than in the measured structure from which it began. The calculation leaves out thermal and zero-point expansion."], "on_the_method": {"known_error": "We have no test on crystals of molecules or on bands as narrow as its electrons' and holes', whose masses depend strongly on the functional, and whose real carriers often hop as small polarons."}}, "run_times": {"this_property": ["r²SCAN+rVV10 single point with band energies, 6 runs (72 atoms, 18 k-points): from 7 s (bands at 1 k-point) to 4.0 min (bands at 320 k-points) on 16 vCPUs, summing to 10 min.", "BoltzTraP2, band interpolation and Boltzmann transport (72 atoms, 6 bands, 333 irreducible k-points): 5 s on 4 vCPUs (AMD EPYC).", "Together these used 2.7 vCPU-hours."]}}